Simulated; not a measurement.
{"formula": "CsRbBr2", "space_group": "P4/mmm", "property": "band gap", "method": {"name": "HSE06, without phonons or spin–orbit coupling, but for the values that name the coupling", "program": "dft"}, "notes": ["The change that spin–orbit coupling makes to the gap is from HSE06 made self-consistent with it."], "caution": "The crystal's structure or ground state is in some doubt; see the notes after the results.", "structure": {"cell": {"a": 4.991, "c": 7.059}, "sites": [["Cs", "1a", 0, 0, 0], ["Rb", "1d", 0.5, 0.5, 0.5], ["Br", "1b", 0, 0, 0.5], ["Br", "1c", 0.5, 0.5, 0]], "relaxed_in": "r²SCAN+rVV10", "starting_structure": "a calculated one from the Open Quantum Materials Database"}, "values": {"band_gap_eV": 5.43, "gap_type": "direct", "valence_top_at": "Γ", "conduction_bottom_at": "Γ", "least_direct_gap_eV": 5.43, "band_gap_with_spin_orbit_eV": 5.23, "least_direct_gap_with_spin_orbit_eV": 5.23}, "ground_state": {"method": "r²SCAN+rVV10", "program": "dft", "energy_above_hull_meV_per_atom": 36, "band_gap_eV": 4.74, "magnetic_order": "none"}, "notes_on_the_results": {"notes": ["The remaining notes are on the crystal's structure and ground state.", "Another structure of this formula, one from Alexandria in space group R-3m, lies 10 meV per atom below the crystal."], "on_the_method": {"known_error": "In our tests on ten ionic halides to which it gave 4 to 6 eV, HSE06 was 1.1 to 2.6 eV narrower than the measured band gap."}}, "run_times": {"this_property": ["HSE06 single point with band energies (4 atoms, 32 k-points, bands at 1 k-point): 9 s on 16 vCPUs (Intel Xeon).", "r²SCAN+SOC single point with band energies (4 atoms, 36 k-points, with a search for the band edges over many further k-points): 4 s on 16 vCPUs (Intel Xeon).", "HSE06+SOC single point (4 atoms, 32 k-points): 22 s on 16 vCPUs (Intel Xeon).", "r²SCAN single point, 2 runs (4 atoms): 4 s (64 k-points) and 5 s (216 k-points) on 4 vCPUs (Intel Xeon).", "r²SCAN single point with band energies, 4 runs (4 atoms, 64 k-points): from 4 s (bands at 5 k-points) to 8 s (bands at 58 k-points) on 4 vCPUs (Intel Xeon), summing to 21 s.", "Together these used 11 vCPU-minutes."]}}